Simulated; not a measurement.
{"formula": "BaPd2Sn", "space_group": "Pmmn", "property": "Mössbauer parameters", "of": {"nucleus": "119Sn"}, "method": {"name": "r²SCAN", "program": "dft", "known_error": "In our tests its isomer shifts missed 27 measured ones by 0.12 mm/s on average, and its splittings were typically a quarter off, and too large for tin(II)."}, "notes": ["The parameters are for atoms at rest. Velocities are for the γ ray of 23.87 keV. The splitting has the sign of eQVzz, for the excited level's tabulated quadrupole moment Q of −132 mb (Stone, IAEA, INDC(NDS)-0833, 2021).", "The isomer shift is against CaSnO₃ or SnO₂, from the density at the nucleus by a straight line that is fitted to the measured shifts of 27 sites. How well it ranks similar crystals hasn't been tested.", "Spin–orbit coupling is left out, which can move the gradients at and beside Sn. In our tests it moved some heavy elements' by next to nothing, and Bi's in Bi₂Se₃ by over half."], "structure": {"origin_choice": 2, "cell": {"a": 4.673, "b": 7.26, "c": 6.122}, "sites": [["Ba", "2a", 0.25, 0.25, 0.1408], ["Pd", "4e", 0.25, 0.057, 0.616], ["Sn", "2b", 0.25, 0.75, 0.3644]], "relaxed_in": "r²SCAN", "starting_structure": "a calculated one from the Alexandria database"}, "values": {"sites": {"Sn": {"isomer_shift_mm_per_s": 1.66, "quadrupole_splitting_mm_per_s": -0.69, "Vzz_1e21_V_per_m2": 7.77, "asymmetry": 0.67, "Vzz_axis": "along c"}}}, "ground_state": {"method": "r²SCAN", "program": "dft", "energy_above_hull_meV_per_atom": 0, "magnetic_order": "none"}, "notes_on_the_results": {"notes": ["By Löwdin's projections, Sn's valence shell holds 1.35 s and 2.94 p electrons, of which the p orbital along the axis of Vzz holds 0.97 electrons, and the two across it 0.98 each on average. These counts move charge from anions to cations, so they compare only between sites with like neighbours, and to about 0.03 electron. In our tests an imbalance of under 0.2 electron followed the gradient poorly. In a few test crystals an s electron was worth about +3.6 mm/s of shift, and a p electron −0.4."]}, "run_times": {"this_property": ["r²SCAN single point with electric field gradients, 2 runs (8 atoms): 19 s (924 k-points) and 27 s (1,872 k-points) on 16 vCPUs (AMD EPYC).", "r²SCAN single point (8 atoms, 420 k-points): 34 s on 4 vCPUs (AMD EPYC).", "Together these used 15 vCPU-minutes."]}}